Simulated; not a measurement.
{"formula": "Mg3Zn2Ga", "space_group": "P4/mmm", "property": "relaxed structure and formation energy", "method": {"name": "r²SCAN", "program": "dft", "known_error": "On alloys and other crystals with few anions or none in our tests, it missed measured formation enthalpies by 0.05 eV per atom and volumes by 1.5% on average. Its competing phases and elements may have used any of our builds. Put on one zero, their energies agreed within 0.13 meV per atom in nine of ten, but about one magnetic run in fifty ended in another state."}, "notes": ["The hull is built from a list of measured and predicted phases of these elements, in the same method. Most of those were relaxed by a learned potential and then loosely by DFT, which in a few left the potential's cell as it was.", "The states at the Fermi level are averaged over about 0.1 eV.", "A label such as Mg1 counts that element's sites, in the structure's order.", "The formation energy is relative to hcp Mg, hcp Zn and α-Ga.", "Our list of phases has no other structure of this formula, so none was compared."], "values": {"formation_energy_eV_per_atom": -0.082, "energy_above_hull_meV_per_atom": 77, "cohesive_energy_eV_per_atom": 1.9, "band_gap_eV": 0.0, "states_at_fermi_level_per_eV_per_atom": 0.3, "unenhanced_sommerfeld_coefficient_mJ_per_K2_per_mol_of_atoms": 0.7, "density_g_per_cm3": 4.25, "volume_Å3_per_atom": 17.8, "magnetic_order": "none", "dimensions_of_bonding": 3, "is_polar": false, "nearest_neighbours_Å": {"Mg–Zn": 2.82, "Mg–Ga": 2.9}, "neighbours": {"Mg1": "8 Zn at 2.82 Å and 4 Mg at 3.20 Å", "Mg2": "4 Zn at 2.84 Å, 4 Ga at 2.90 Å and 4 Mg at 3.20 Å", "Zn": "8 Mg (4 at 2.82 and 4 at 2.84 Å) and 4 Zn at 3.20 Å", "Ga": "8 Mg at 2.90 Å and 4 Ga at 3.20 Å"}, "shortest_distances_of_other_pairs_Å": {"Zn–Ga": 3.54}, "lowest_mixture_of_other_formulas": [{"formula": "Mg2Ga", "space_group": "P-62c", "share_of_atoms": 0.5, "formation_energy_eV_per_atom": -0.154, "structure_is_from": "the Materials Project"}, {"formula": "MgZn2", "space_group": "P6_3/mmc", "share_of_atoms": 0.5, "formation_energy_eV_per_atom": -0.165, "structure_is_from": "the Materials Project"}], "energy_above_that_mixture_meV_per_atom": 77}, "structure": {"cell": {"a": 3.196, "c": 10.456}, "sites": [["Mg", "1a", 0, 0, 0], ["Mg", "2g", 0, 0, 0.326], ["Zn", "2h", 0.5, 0.5, 0.1615], ["Ga", "1d", 0.5, 0.5, 0.5]], "relaxed_in": "r²SCAN", "before_relaxation": {"source": "a calculated one from the Alexandria database", "space_group": "P4/mmm", "cell": {"a": 3.046, "c": 11.911}, "sites": [["Mg", "1a", 0, 0, 0], ["Mg", "2g", 0, 0, 0.3236], ["Zn", "2h", 0.5, 0.5, 0.1619], ["Ga", "1d", 0.5, 0.5, 0.5]]}}, "notes_on_the_results": {"notes": ["DFT reaches this structure both by itself and after a learned potential has taken the relaxation's first steps. No distortion of lower symmetry was looked for, except any that an order of spins or orbitals brings, so the crystal may be unstable against one.", "No lower state came from starting with parallel spins."]}, "run_times": {"relaxation_and_ground_state": ["The learned potential PET-MAD, first guess at the structure, which DFT may not use (6 atoms): 14 s on 4 vCPUs (AMD EPYC).", "r²SCAN single point, 6 runs (6 atoms): from 5 s (288 k-points, light settings) to 9 s (98 k-points, spin-polarised) on 4 vCPUs, summing to 46 s.", "r²SCAN relaxation, 4 runs (6 atoms): from 9 s (243 k-points, 5 steps) to 32 s (384 k-points, 9 steps) on 4 vCPUs, summing to 70 s.", "r²SCAN single point with band energies (6 atoms, 432 k-points, bands at 207 k-points): 20 s on 4 vCPUs (AMD EPYC).", "Together these used 10 vCPU-minutes."]}}